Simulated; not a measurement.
{"formula": "Hf3CoBi", "space_group": "P2_1/m", "property": "electric field gradients and quadrupole couplings", "method": {"name": "r²SCAN", "program": "dft", "known_error": "In our tests on 74 crystals, 83 quadrupole couplings of various elements lay typically 10% from the measured ones, and within 25% four times in five, though small ones can be far off."}, "notes": ["The gradients are for atoms at rest. Vzz is the tensor's principal value of largest size. A coupling is the size of eQVzz/h, for the isotope's tabulated quadrupole moment Q (Stone, IAEA, INDC(NDS)-0833, 2021, and for Bi arXiv:2503.19488). A site's number counts its element's sites in the structure's order. The gradients are calculated with harder PAW data than usual, which can change the gradients at elements other than Bi by about a tenth.", "Spin–orbit coupling is left out, which can move the gradients at and beside Hf and Bi. In our tests it moved some heavy elements' by next to nothing, and Bi's in Bi₂Se₃ by over half.", "The remaining notes are on the crystal's structure and ground state.", "r²SCAN puts the magnetic metals Cr, Fe and Co too low in energy beside many of their compounds, so one that has been made can seem unstable, most of all where that element is among its competing phases."], "caution": "Some of these results are doubtful; see the notes after them.", "values": {"sites": {"Hf1": {"Vzz_1e21_V_per_m2": 14.5, "asymmetry": 0.44, "isotope": "177Hf", "quadrupole_coupling_size_MHz": 1179, "highest_NQR_line_MHz": 248}, "Hf2": {"Vzz_1e21_V_per_m2": -15.8, "asymmetry": 0.6, "isotope": "177Hf", "quadrupole_coupling_size_MHz": 1289, "highest_NQR_line_MHz": 266}, "Hf3": {"Vzz_1e21_V_per_m2": 4.74, "asymmetry": 0.75, "isotope": "177Hf", "quadrupole_coupling_size_MHz": 387, "highest_NQR_line_MHz": 77.8}, "Co": {"Vzz_1e21_V_per_m2": 3.8, "asymmetry": 0.44, "isotope": "59Co", "quadrupole_coupling_size_MHz": 38.6, "highest_NQR_line_MHz": 8.11}, "Bi": {"Vzz_1e21_V_per_m2": 15.7, "asymmetry": 0.12, "Vzz_axis": "at 82° to its shortest bond (to Hf)", "isotope": "209Bi", "quadrupole_coupling_size_MHz": 161, "highest_NQR_line_MHz": 26.7}}}, "structure": {"cell": {"a": 7.636, "b": 3.925, "c": 7.652, "beta": 115.15}, "sites": [["Hf", "2e", 0.023, 0.25, 0.2131], ["Hf", "2e", 0.3261, 0.25, 0.9163], ["Hf", "2e", 0.6978, 0.25, 0.4084], ["Co", "2e", 0.0745, 0.25, 0.5872], ["Bi", "2e", 0.6669, 0.25, 0.7885]], "relaxed_in": "r²SCAN", "starting_structure": "a calculated one from the Alexandria database"}, "ground_state": {"method": "r²SCAN", "program": "dft", "energy_above_hull_meV_per_atom": 86, "magnetic_order": "none"}, "notes_on_the_results": {"notes": ["By Löwdin's projections, Bi's p orbital along the axis of Vzz holds 1.24 electrons, and the two across it 1.25 each on average. These counts move charge from anions to cations, so they compare only between sites with like neighbours, and to about 0.03 electron. In our tests an imbalance of under 0.2 electron followed the gradient poorly.", "At Hf1, Hf2, Hf3 and Co, a coarser mesh of k-points may change the gradient by up to a quarter, or by 0.04 × 10²¹ V/m² where it is small."]}, "run_times": {"this_property": ["r²SCAN single point with electric field gradients, 2 runs (10 atoms, 800 eV cutoff): 3.4 min (936 k-points) and 5.2 min (1,980 k-points) on 16 vCPUs (Intel Xeon).", "r²SCAN single point (10 atoms, 432 k-points): 17 s on 16 vCPUs (AMD EPYC).", "Together these used 2.4 vCPU-hours."]}}